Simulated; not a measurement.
{"formula": "Y3Zr3CuTe2", "space_group": "P-62m", "property": "orbital make-up of the electronic states", "method": {"name": "r²SCAN, with Löwdin's projections of the states", "program": "our DFT code", "known_error": "In our tests on 61 crystals, our DFT code and VASP agreed within 0.05 eV on a centre and 1 point on a share nine times in ten, but another choice of orbitals often changes a share by 10 to 60% of itself, and typically moves a centre by 0.1 eV, or by 0.3 for an early metal's d and 0.7 for a metal's p."}, "notes": ["Our DFT code projects the states on free atoms' orbitals, made orthogonal by Löwdin's method, and our own script averages over energy, so counts and shares are approximate.", "A shell's centre is the mean energy of the middle 80% of its filled states, over all its element's atoms, and its marks are the means around their 10% and 90% points. Its count includes its share of the bonds, so a formally empty shell has one too.", "Energies are from the Fermi level, and states are counted down to −12 eV, or −17 for Y 4d, Zr 4d, Te 5s and Te 5p. A shell may have gaps between its marks, so its centre is a mean and needn't be a level. Weight in a distant band can pull a mark far out, and the centre too.", "Densities of states are of both spins, and are converged to about 5%, except beside narrow peaks and in dips. Those at the Fermi level are averaged over about 0.1 eV, so beside a steep edge they take in its tail.", "The rest of the states lies in shells that aren't named, such as most elements' outer s, or in no orbital, as between the atoms. Most metals' empty p shells aren't projected on, so their neighbours' counts and shares take in part of that weight.", "The d shell of Y is wide enough to take in part of the neighbours' states, so its weight in the filled states and at the Fermi level can be too high.", "These states are calculated without spin–orbit coupling, which would split Te 5p."], "caution": "The crystal's structure or ground state is in some doubt; see the notes after the results.", "values": {"filled_shells": {"Y 4d": {"electrons_per_atom": 2.3, "centre_eV": -1.84, "lower_mark_eV": -6.3, "upper_mark_eV": -0.3}, "Zr 4d": {"electrons_per_atom": 3.1, "centre_eV": -1.28, "lower_mark_eV": -4.2, "upper_mark_eV": -0.2}, "Cu 3d": {"electrons_per_atom": 9.5, "centre_eV": -3.45, "lower_mark_eV": -3.7, "upper_mark_eV": -3.0}, "Te 5s": {"electrons_per_atom": 1.6, "centre_eV": -12.68, "lower_mark_eV": -13.0, "upper_mark_eV": -11.8}, "Te 5p": {"electrons_per_atom": 4.4, "centre_eV": -4.52, "lower_mark_eV": -5.5, "upper_mark_eV": -2.8}}, "states_at_the_fermi_level_per_eV_per_atom": 0.76, "mean_states_per_eV_per_atom_in_ranges_from_the_fermi_level": {"−1.5 to 0 eV": 0.98, "−0.3 to 0 eV": 0.86, "0 to 0.3 eV": 0.7, "0 to 1.5 eV": 0.73}, "shares_at_the_fermi_level_percent": {"Zr 4d": 51, "Y 4d": 35, "Cu 3d": 4, "Te 5p": 1, "the rest": 8}, "states_at_the_fermi_level_per_eV_per_atom_of_its_element": {"Y 4d": 0.79, "Zr 4d": 1.16, "Cu 3d": 0.3, "Te 5s": 0.006, "Te 5p": 0.047}}, "structure": {"cell": {"a": 7.935, "c": 4.037}, "sites": [["Y", "3f", 0.3983, 0, 0], ["Zr", "3g", 0.7725, 0, 0.5], ["Cu", "1a", 0, 0, 0], ["Te", "2d", "1/3", "2/3", 0.5]], "relaxed_in": "r²SCAN", "starting_structure": "a calculated one from the Open Quantum Materials Database"}, "ground_state": {"method": "r²SCAN", "program": "our DFT code", "energy_above_hull_meV_per_atom": 66, "magnetic_order": "ferromagnetic", "kind_of_order_is_decided_in_this_method": false}, "notes_on_the_results": {"notes": ["Within 1.5 eV of the Fermi level the density of states, per eV and atom and averaged over about 0.1 eV, is highest (1.86) at −0.45 eV. It stays above half of that from −0.68 to −0.23 eV. Within 1.5 eV of the Fermi level it is lowest (0.42) at −1.45 eV.", "The remaining notes are on the crystal's structure and ground state.", "The magnetic order is undecided, since the lowest states are too close to rank with confidence. DFT often gives a metal weak moments that the real one lacks, so this one's may not be real."]}, "run_times": {"this_property": ["Our DFT code, r²SCAN single point with density of states (9 atoms, 225 k-points, 1,600-point k-mesh for the density of states, spin-polarised): 70 s on 16 vCPUs (AMD EPYC)."]}}